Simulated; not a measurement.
{"formula": "Na3LiPt2O6", "space_group": "C2/m", "property": "effective masses", "method": {"name": "r²SCAN without spin–orbit coupling or phonons, as the bare bands' conductivity masses, averaged over each edge's carriers at 300 K", "program": "The DFT code and BoltzTraP2 26.3.1", "known_error": "We have no test on the edges of a gap that may lie between d levels, whose masses depend strongly on the functional."}, "notes": ["A carrier's mass is the harmonic mean over directions.", "The distance to the next band is the least at one k-point, among the states within 0.1 eV of the edge.", "Spin–orbit coupling on its heavy atoms can change the masses markedly.", "Coordinates of k are in the reciprocal axes of the conventional cell.", "The remaining notes are on the crystal's structure and ground state.", "In our tests on compounds of Rh, Ir, Pd, Pt or Au with oxygen or a halogen, the gap in r²SCAN was typically 30 to 50% narrower than HSE06's, which may itself be too wide."], "structure": {"cell": {"a": 5.346, "b": 9.259, "c": 5.479, "beta": 109}, "sites": [["Na", "2a", 0, 0, 0], ["Na", "4g", 0, 0.3397, 0], ["Li", "2d", 0, 0.5, 0.5], ["Pt", "4h", 0, 0.1668, 0.5], ["O", "4i", 0.2225, 0, 0.7034], ["O", "8j", 0.2413, 0.3267, 0.7042]], "relaxed_in": "r²SCAN", "starting_structure": "a calculated one from the Alexandria database"}, "values": {"electron_mass_mₑ": 1.5, "electron_masses_by_direction_mₑ": {"along b": 1.1, "at 15° from the normal to the ab plane": 1.5, "at 15° from a": 2.4}, "electron_density_of_states_mass_mₑ": 2.4, "effective_density_of_conduction_states_at_300_K_per_cm3": 9.1e+19, "conduction_bottom_at": "near k = (0.24, 1, 0.33)", "distance_to_the_next_conduction_band_eV": 0.39, "hole_mass_mₑ": 2.3, "hole_masses_by_direction_mₑ": {"along a": 1.7, "along b": 1.8, "normal to the ab plane": 6.9}, "hole_density_of_states_mass_mₑ": 4.7, "effective_density_of_valence_states_at_300_K_per_cm3": 2.6e+20, "valence_top_at": "zone-boundary point k = (0, 1, 0)", "distance_to_the_next_valence_band_eV": 0.08}, "ground_state": {"method": "r²SCAN", "program": "dft", "energy_above_hull_meV_per_atom": 0, "magnetic_order": "none"}, "run_times": {"this_property": ["r²SCAN single point with band energies, 5 runs (12 atoms, 84 k-points): from 4 s (bands at 129 k-points) to 9 s (bands at 320 k-points) on 16 vCPUs, summing to 29 s.", "r²SCAN single point with band energies (12 atoms, 84 k-points, bands at 1 k-point): 7 s on 4 vCPUs (Intel Xeon).", "BoltzTraP2, band interpolation and Boltzmann transport (12 atoms, 5 bands, 652 irreducible k-points): 11 s on 4 vCPUs (Intel Xeon).", "Together these used 8.9 vCPU-minutes."]}}